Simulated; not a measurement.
{"formula": "TlMgAsI6", "space_group": "P312", "property": "relaxed structure and formation energy", "method": {"name": "r²SCAN+rVV10", "program": "our DFT code"}, "notes": ["A learned potential took the relaxation's first steps, and DFT finished it. No distortion of lower symmetry was looked for, except any that an order of spins or orbitals brings, so the crystal may be unstable against one.", "The values with spin–orbit coupling rest on a further run, with no atom moved. All the others leave it out. In our tests on six compounds, our DFT code and VASP differed by 0.01 eV per atom on average in the coupling's effect on the formation energy.", "The hull is built from a list of measured and predicted phases of these elements, in the same method. Most of those were relaxed by a learned potential and then loosely by DFT, which in a few left the potential's cell as it was.", "Without spin–orbit coupling, which lowers free atoms of Tl, Pb, Bi and Po, the cohesive energy is too high.", "Our list of phases has no other structure of this formula, so none was compared.", "Without spin–orbit coupling, the gap in r²SCAN+rVV10 of a halide of Tl or Pb is typically about 10% too narrow.", "With spin–orbit coupling a gap in r²SCAN+rVV10 is usually too narrow, so it needn't be nearer the real one than the gap without."], "values": {"formation_energy_eV_per_atom": -0.612, "energy_above_hull_meV_per_atom": 49, "cohesive_energy_eV_per_atom": 2.38, "band_gap_eV": 2.14, "gap_is_direct": false, "least_direct_gap_eV": 2.35, "density_g_per_cm3": 5.0, "volume_Å3_per_atom": 39.3, "magnetic_order": "none", "formation_energy_with_spin_orbit_eV_per_atom": -0.583, "band_gap_with_spin_orbit_eV": 1.9, "least_direct_gap_with_spin_orbit_eV": 2.07, "dimensions_of_bonding": 3, "is_polar": false, "nearest_neighbours_Å": {"As–I": 2.87, "Mg–I": 2.91, "Tl–I": 3.4}, "neighbours": {"Tl": "6 I at 3.40 Å [TlI₆ octahedron]", "Mg": "6 I at 2.91 Å [MgI₆ octahedron, angles 84 to 97°]", "As": "6 I at 2.87 Å [AsI₆ octahedron, angles 85 to 97°]", "I": "1 As at 2.87 Å, 1 Mg at 2.91 Å and 1 Tl at 3.40 Å"}, "lowest_mixture_of_other_formulas": [{"formula": "Tl3As2I9", "space_group": "P2_1/c", "share_of_atoms": 0.518, "formation_energy_eV_per_atom": -0.431, "structure_is_by_analogy": true}, {"formula": "MgI2", "space_group": "P-3m1", "share_of_atoms": 0.333, "formation_energy_eV_per_atom": -1.223, "structure_is_from": "the Materials Project"}, {"formula": "AsI3", "space_group": "R-3", "share_of_atoms": 0.148, "formation_energy_eV_per_atom": -0.198, "structure_is_from": "the Materials Project"}], "energy_above_that_mixture_meV_per_atom": 49}, "structure": {"cell": {"a": 7.419, "c": 7.421}, "sites": [["Tl", "1a", 0, 0, 0], ["Mg", "1d", "1/3", "2/3", 0.5], ["As", "1f", "2/3", "1/3", 0.5], ["I", "6l", 0.3691, 0.0035, 0.7256]], "relaxed_in": "r²SCAN+rVV10", "before_relaxation": {"source": "a calculated one from the Alexandria database", "space_group": "P312", "cell": {"a": 7.522, "c": 7.695}, "sites": [["Tl", "1a", 0, 0, 0], ["Mg", "1d", "1/3", "2/3", 0.5], ["As", "1f", "2/3", "1/3", 0.5], ["I", "6l", 0.37, 0.0037, 0.7182]]}}, "notes_on_the_results": {"notes": ["Through its 6 I, Tl shares corners with 6 Mg and 6 As. Through its 6 I, Mg shares edges with 3 As, and corners with 6 Tl. Through its 6 I, As shares edges with 3 Mg, and corners with 6 Tl.", "The formation energy is relative to hcp Tl, hcp Mg, grey As and solid I₂.", "No moments survive from a start with parallel spins.", "The band gap is indirect, from a point near k = (0.67, −0.33, 0.17) to a point near k = (0.22, 0.22, 0.22). The least direct gap lies at a point near k = (0.14, 0.11, 0.32). Here k is in the reciprocal axes of the conventional cell."], "on_the_method": {"known_error": "On compounds with a large volume per atom in our tests, it missed measured formation enthalpies by 0.06 eV per atom and volumes by 1.7% on average. Its competing phases and elements may have used any of our builds. Put on one zero, their energies agreed within 0.13 meV per atom in nine of ten, but about one magnetic run in fifty ended in another state."}}, "run_times": {"relaxation_and_ground_state": ["The learned potential PET-MAD, first guess at the structure, which DFT may not use (9 atoms): 10 s on 4 vCPUs (AMD EPYC).", "Our DFT code, r²SCAN+rVV10 single point, 2 runs (9 atoms, 3×3×3 k-mesh): 14 s and 24 s (spin-polarised) on 4 vCPUs (Intel Xeon).", "Our DFT code, r²SCAN+rVV10 relaxation (9 atoms, 3×3×3 k-mesh, 7 steps): 34 s on 4 vCPUs (Intel Xeon).", "Our DFT code, r²SCAN+rVV10 relaxation (9 atoms, 5×5×5 k-mesh, 2 steps): 9 s on 16 vCPUs (Intel Xeon).", "Our DFT code, r²SCAN+rVV10 single point with band energies, 3 runs (9 atoms, 3×3×3 k-mesh): from 31 s (bands at 22 k-points) to 39 s (bands at 33 k-points) on 4 vCPUs (Intel Xeon), summing to 1.7 min.", "Our DFT code, r²SCAN+rVV10+SOC single point with band energies, 2 runs (9 atoms, 3×3×3 k-mesh): 7 s (bands at 11 k-points) and 14 s (with a search for the band edges over many further k-points) on 16 vCPUs.", "Together these used 20 vCPU-minutes."]}}